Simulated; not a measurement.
{"formula": "Sc3Ag2", "space_group": "I4/mmm", "property": "orbital make-up of the electronic states", "method": {"name": "r²SCAN, with Löwdin's projections of the states", "program": "our DFT code", "known_error": "In our tests on 61 crystals, our DFT code and VASP agreed within 0.05 eV on a centre and 1 point on a share nine times in ten, but another choice of orbitals often changes a share by 10 to 60% of itself, and typically moves a centre by 0.1 eV, or by 0.3 for an early metal's d and 0.7 for a metal's p."}, "notes": ["Our DFT code projects the states on free atoms' orbitals, made orthogonal by Löwdin's method, and our own script averages over energy, so counts and shares are approximate.", "A shell's centre is the mean energy of the middle 80% of its filled states, over all its element's atoms, and its marks are the means around their 10% and 90% points. Its count includes its share of the bonds, so a formally empty shell has one too.", "Energies are from the Fermi level, and states are counted down to −12 eV, or −17 for Sc 3d. A shell may have gaps between its marks, so its centre is a mean and needn't be a level. Weight in a distant band can pull a mark far out, and the centre too.", "Densities of states are of both spins, and are converged to about 5%, except beside narrow peaks and in dips. Those at the Fermi level are averaged over about 0.1 eV, so beside a steep edge they take in its tail.", "The rest of the states lies in shells that aren't named, such as most elements' outer s, or in no orbital, as between the atoms. Most metals' empty p shells aren't projected on, so their neighbours' counts and shares take in part of that weight.", "The d shell of Sc is wide enough to take in part of the neighbours' states, so its weight in the filled states and at the Fermi level can be too high.", "The remaining notes are on the crystal's structure and ground state.", "r²SCAN can give a metal moments that are too large, or that the real one lacks, and can choose the wrong order."], "structure": {"cell": {"a": 3.388, "c": 18.264}, "sites": [["Sc", "2a", 0, 0, 0], ["Sc", "4e", 0, 0, 0.1898], ["Ag", "4e", 0, 0, 0.4032]], "relaxed_in": "r²SCAN", "starting_structure": "a calculated one from the Alexandria database"}, "values": {"filled_shells": {"Sc 3d": {"electrons_per_atom": 1.9, "centre_eV": -1.35, "lower_mark_eV": -4.7, "upper_mark_eV": -0.2}, "Ag 4d": {"electrons_per_atom": 9.7, "centre_eV": -5.34, "lower_mark_eV": -5.8, "upper_mark_eV": -4.8}}, "states_at_the_fermi_level_per_eV_per_atom": 0.72, "mean_states_per_eV_per_atom_in_ranges_from_the_fermi_level": {"−1.5 to 0 eV": 0.73, "−0.3 to 0 eV": 0.74, "0 to 0.3 eV": 0.74, "0 to 1.5 eV": 1.14}, "shares_at_the_fermi_level_percent": {"Sc 3d": 66, "Ag 4d": 3, "the rest": 31}, "states_at_the_fermi_level_per_eV_per_atom_of_its_element": {"Sc 3d": 0.79, "Ag 4d": 0.055}}, "ground_state": {"method": "r²SCAN", "program": "our DFT code", "energy_above_hull_meV_per_atom": 19, "magnetic_order": "antiferromagnetic"}, "notes_on_the_results": {"notes": ["Within 1.5 eV of the Fermi level the density of states, per eV and atom and averaged over about 0.1 eV, is highest (1.72) at +0.55 eV. It stays above half of that from +0.28 to +1.08 eV. Within 1.5 eV of the Fermi level it is lowest (0.35) at the lower end of that range."]}, "run_times": {"this_property": ["Our DFT code, r²SCAN single point with density of states (10 atoms, 363 k-points, 1,444-point k-mesh for the density of states, spin-polarised): 77 s on 16 vCPUs (Intel Xeon)."]}}